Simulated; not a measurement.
{"formula": "PrNiGe2", "space_group": "Cmcm", "property": "optical response and colour of a metal", "method": {"name": "r²SCAN", "program": "our DFT code", "known_error": "In our tests on 21 metals, its reflectance near 633 nm missed the measured one by 4 percentage points in the median, but by 19 to 28 in copper, TiN and AuAl₂, and in an earlier test by 38 in VN."}, "notes": ["The spectrum is that of independent particles, without local fields or spin–orbit coupling. The free electrons' damping isn't calculated, but taken as 0.1 eV. The transitions between bands are smeared by 0.1 eV, and their lifetimes, which would smooth peaks and dips, are left out.", "A reflectance is a flat surface's at normal incidence, and the colour is that of its mirror reflection in daylight. They and ε are means over polarisations. The film is free-standing and has that mean ε, and the sunlight is AM1.5G. The sphere is far smaller than the wavelength, and a value for a range is a mean over photon energy.", "The 4f electrons of Pr are held in the core, so every transition from or to them is missing.", "The lowest plasmon is taken as the first energy at which ε₁ rises through zero with an ε₂ under 2, or under 5 if that zero is sharp. The strongest peak of energy loss can lie far higher. Over 8 eV ε₁ often grazes zero, so the plasmon can be many eV wide, and another zero could have counted. Its energy hasn't been tested against measurement.", "The remaining notes are on the crystal's structure and ground state.", "Pr is calculated as trivalent, with its 4f electrons held in the core, so their moment and levels are left out. Its PAW file is pslibrary's, regenerated with an added f projector that was set by agreement with VASP."], "values": {"unscreened_plasma_energy_of_free_electrons_eV": 4.45, "least_unscreened_plasma_energy_over_polarisations_eV": 3.54, "polarisation_of_plasmon_and_onset": "along c", "lowest_plasmon_eV": 15.65, "interband_onset_eV": null, "reflectance_percent": {"450 nm": 47, "550 nm": 46, "633 nm": 48, "650 nm": 49}, "permittivity_at_633_nm": {"ε1": 2.3, "ε2": 17}, "interband_ε2": {"0.5 eV": 44, "0.75 eV": 25, "1 eV": 19, "1.25 eV": 20, "1.5 eV": 20, "2 eV": 16, "3 eV": 13, "5 eV": 11}, "colour_CIELAB": {"L*": 74, "a*": 1, "b*": 0, "C*": 1}, "sunlight_absorbed_by_an_opaque_piece_percent": 46, "daylight_through_a_10_nm_film_percent": 27, "width_of_hyperbolic_range_eV": 0.0, "absorption_of_a_small_sphere_in_water_um2_per_um3": {"400 to 700 nm": 15, "700 to 1350 nm": 6.7}, "mean_interband_ε2_from_800_to_2500_nm": 23}, "structure": {"cell": {"a": 4.27, "b": 16.732, "c": 4.214}, "sites": [["Pr", "4c", 0, 0.1083, 0.25], ["Ni", "4c", 0, 0.3172, 0.25], ["Ge", "4c", 0, 0.4568, 0.25], ["Ge", "4c", 0, 0.7497, 0.25]], "relaxed_in": "r²SCAN", "starting_structure": "a calculated one from the Materials Project"}, "ground_state": {"method": "r²SCAN", "program": "our DFT code", "energy_above_hull_meV_per_atom": 0, "magnetic_order_without_4f_moments": "none"}, "notes_on_the_results": {"notes": ["The free electrons' plasma energy is 4.45 eV (4.8 along a, 3.5 along b and 4.9 along c). The plasmon is given for light polarised along c, where the crystal conducts best. That polarisation's ε₁ first rises through zero at 1.91 eV, but with an ε₂ of 16 that is too damped to count as a plasmon. The lowest zero that is sharp, or has little loss, is the plasmon at 15.65 eV.", "For light polarised along c, the ε₂ of the transitions between bands is already over 1 at 0.3 eV, the lowest energy that is looked at, so no onset is given. A clear window, in which it stays under 1 just above the plasmon, is looked for only where the plasmon lies under 5 eV.", "At 633 nm, depending on the polarisation, it reflects 45% along a, 51% along b and 49% along c, a contrast of 7 points by the unrounded values.", "The absorption of a small sphere of it in water has no strong, clear peak between 0.5 and 5 eV, but rises to 48 μm² per μm³ by 5 eV. The sphere's plasmon needs ε₁ near −3.5 and a small ε₂.", "From 3.65 eV to 4.59 eV, ε₁ is negative for one polarisation and positive for another, and that is the widest of several such stretches. But to count as hyperbolic it has to be larger in size than ε₂ in both, and no such range is 0.05 eV wide. Within that stretch it comes nearest at 4.32 eV, where ε is 2.6 + 13i along a, −2.1 + 10i along b and −0.54 + 13i along c."]}, "run_times": {"this_property": ["Our DFT code, r²SCAN single point with independent-particle optics (8 atoms, 384 k-points, 65 empty bands): 15 min on 4 vCPUs (AMD EPYC)."]}}